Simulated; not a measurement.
{"formula": "CeNbO4", "space_group": "C2/c", "property": "a calculation that gave no result", "of": {"calculation": "a vacancy", "settings": {"element": "Nb"}}, "method": {"name": "a vacancy, for the crystal as relaxed in r²SCAN+U (U = 1 eV on Ce)", "program": "dft"}, "notes": ["The remaining notes are on the crystal's structure and ground state.", "In our tests on UO₂, CeO₂ and CeF₃, the gap in r²SCAN+U was about 1 to 3 eV too narrow (against the measured gaps in Chen and Kaltsoyannis, J. Phys. Chem. C 126, 11426, 2022; Lukens et al., Chemical Science, 2023; and Itoh et al., Journal of Luminescence, 2009).", "r²SCAN+U can choose the wrong magnetic order, or give one to a crystal that really has none."], "caution": "The crystal's structure or ground state is in some doubt; see the notes after the results.", "structure": {"cell": {"a": 7.322, "b": 11.452, "c": 5.206, "beta": 131.24}, "sites": [["Ce", "4e", 0, 0.1292, 0.25], ["Nb", "4e", 0, 0.6055, 0.25], ["O", "8f", 0.1519, 0.2946, 0.6617], ["O", "8f", 0.2388, 0.4666, 0.1856]], "relaxed_in": "r²SCAN+U (U = 1 eV on Ce)", "starting_structure": "a measured one from the Crystallography Open Database"}, "ground_state": {"method": "r²SCAN+U", "program": "dft", "energy_above_hull_meV_per_atom": 0, "magnetic_order": "ferromagnetic", "kind_of_order_is_decided_in_this_method": false}, "notes_on_the_results": {"notes": ["It was stopped before it finished.", "The remaining notes are on the crystal's structure and ground state.", "The magnetic order is undecided, since the lowest states are too close to rank with confidence.", "The gap depends on the order: in r²SCAN+U and on the same k-points, another state, with opposed spins and no net moment, has a gap that is 0.08 eV wider."]}, "run_times": {"this_calculation": ["The learned potential PET-OMat, relaxations of a supercell with a vacancy (59 atoms, 1 defect position): 2.0 min on 16 vCPUs (AMD EPYC).", "r²SCAN+U single point (12 atoms, 120 k-points, spin-polarised): 39 s on 16 vCPUs (AMD EPYC).", "r²SCAN+U single point (12 atoms, 40 k-points, spin-polarised): 28 s on 4 vCPUs (AMD EPYC).", "r²SCAN+U relaxation in a fixed cell, with its SCF unconverged, 20 runs (59 atoms, 2×2×2 k-mesh, spin-polarised): from 3.6 min to 22 min (7 steps) on 16 vCPUs, summing to 2.0 h.", "r²SCAN+U relaxation in a fixed cell, 4 runs (59 atoms, 2×2×2 k-mesh, spin-polarised): from 94 min (10 steps) to 2.1 h (13 steps) on 16 vCPUs (AMD EPYC), summing to 7.4 h.", "r²SCAN+U relaxation in a fixed cell, 9 runs (59 atoms, 2×2×2 k-mesh, spin-polarised): from 94 min (9 steps) to 4.6 h (22 steps) on 32 vCPUs, summing to 28 h.", "r²SCAN+U relaxation in a fixed cell, unfinished (59 atoms, 2×2×2 k-mesh, spin-polarised): 5.0 h on 32 vCPUs (AMD EPYC).", "Together these used 1205 vCPU-hours."]}}